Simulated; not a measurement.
{"formula": "CuAu5Zn8", "space_group": "I-4", "property": "plasma frequency and Fermi velocity", "method": {"name": "r²SCAN", "program": "The DFT code and BoltzTraP2 26.3.1", "known_error": "In our tests on 28 metals, its plasma frequencies missed the measured ones by 13% in the median and were mostly too high, most of all in the magnets Fe and FeSn, at 1.7 and 2.6 times the measured."}, "notes": ["BoltzTraP2 interpolated the bands from 1062 irreducible k-points. The sums over the Fermi surface are at 300 K, without spin–orbit coupling. The plasma frequency is Drude's, unscreened. All electrons are taken to have one mean free path λ, which isn't calculated. Correlations that make electrons heavier are left out."], "caution": "The crystal's structure or ground state is in some doubt; see the notes after the results.", "values": {"plasma_frequency_eV": 5.67, "rms_fermi_velocity_1e5_m_per_s": 8.25, "resistivity_times_mean_free_path_1e-16_ohm_m2": 13.6, "lowest_plasma_frequency_eV": 5.44, "highest_plasma_frequency_eV": 6.1, "resistivity_times_mean_free_path_along_best_axis_1e-16_ohm_m2": 11.6, "resistivity_times_mean_free_path_along_worst_axis_1e-16_ohm_m2": 14.9}, "structure": {"cell": {"a": 7.326, "c": 8.292}, "sites": [["Cu", "2a", 0, 0, 0], ["Au", "2c", 0, 0.5, 0.25], ["Au", "8g", 0.1268, 0.2219, 0.5794], ["Zn", "8g", 0.0921, 0.1606, 0.2507], ["Zn", "8g", 0.0733, 0.3221, 0.9064]], "relaxed_in": "r²SCAN", "starting_structure": "a calculated one from the Alexandria database"}, "ground_state": {"method": "r²SCAN", "program": "dft", "energy_above_hull_meV_per_atom": 94, "magnetic_order": "none"}, "notes_on_the_results": {"notes": ["The plasma frequency is 5.44 eV in the ab plane and 6.10 along c, with a root mean square of 5.67. On their own k-mesh, these sums have 0.29 states per eV and atom at the Fermi level.", "The resistivity times λ is 14.9 × 10⁻¹⁶ Ω m² in the ab plane and 11.6 along c, with a harmonic mean of 13.6.", "The remaining notes are on the crystal's structure and ground state.", "The crystal's relaxation moved far from the starting structure."]}, "run_times": {"this_property": ["r²SCAN single point with band energies, 8 runs (14 atoms, 192 k-points): from 19 s (bands at 52 k-points) to 2.2 min (bands at 531 k-points) on 16 vCPUs (Intel Xeon), summing to 10 min.", "BoltzTraP2, band interpolation and Boltzmann transport, 4 runs (14 atoms): from 15 s (7 bands, 144 irreducible k-points) to 33 s (7 bands, 1,062 irreducible k-points) on 4 vCPUs, summing to 96 s.", "Together these used 2.8 vCPU-hours."]}}